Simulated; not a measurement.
{"formula": "Y3Te2Se", "space_group": "I4/mmm", "property": "Bader charges", "method": {"name": "r²SCAN+rVV10, with Bader's analysis of the density", "program": "our DFT code", "known_error": "In our tests on over 100 crystals, our DFT code's and VASP's mean charges of an element differed by 0.01 e in the median, and by about 0.3 e at most, in perchlorates, where our DFT code's match a calculation with all the electrons."}, "notes": ["A Bader charge is not an oxidation state: in a salt it's usually smaller, and in an alloy it also counts how the atoms share the space.", "Our own script averages the atoms' charges, and gives any maximum of the density on a bond between two like atoms of a non-metal or metalloid to those atoms.", "Electrons between the atoms, as in an electride, count as an atom's unless the density has a maximum there.", "The values leave out spin–orbit coupling."], "values": {"mean_charges_e": {"Y": 1.62, "Te": -1.55, "Se": -1.78}, "mean_basin_volumes_Å3": {"Y": 17.1, "Te": 39.5, "Se": 33.5}}, "structure": {"cell": {"a": 4.229, "c": 18.313}, "sites": [["Y", "2a", 0, 0, 0], ["Y", "4e", 0, 0, 0.3509], ["Te", "4e", 0, 0, 0.1728], ["Se", "2b", 0, 0, 0.5]], "relaxed_in": "r²SCAN+rVV10", "starting_structure": "a calculated one from the Alexandria database"}, "ground_state": {"method": "r²SCAN+rVV10", "program": "our DFT code", "energy_above_hull_meV_per_atom": 69, "magnetic_order": "none"}, "run_times": {"this_property": ["Our DFT code, r²SCAN+rVV10 single point with Bader charges (6 atoms, 576 k-points): 36 s on 4 vCPUs (Intel Xeon)."]}}